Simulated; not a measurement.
{"formula": "Y4GeO8", "space_group": "Pnma", "property": "point defect", "of": {"defect": "Y on Ge's site"}, "method": {"name": "r²SCAN supercell at one k-point, searched from several starting structures in PBEsol, corrected for its size, and set against HSE06's band edges", "program": "VASP 6.6.1, with our DFT code for the band edges and the permittivity, and pydefect 0.10.1 for the correction"}, "notes": ["Charges from +3 to −1 were calculated, in a supercell of 104 atoms whose images lie 8.9 Å apart. There, at one mean-value k-point, away from Γ, VASP relaxed 15 defect structures with PBEsol, and then, with r²SCAN, the best at each charge that the defect held. A relaxation stops, often at its first step in the second functional, once it is predicted to gain under 4 meV more in the first or 8 meV in the second, and that gain is counted. One that runs out of steps may have up to 50 meV left. The size correction (after Kumagai and Oba) uses a static permittivity of 11.3 to 15.3 by axis.", "Only the nearest neighbours are listed, so longer bonds may be left out.", "The remaining notes are on the crystal's structure and ground state.", "The gap in r²SCAN is typically 20 to 30% too narrow, by our tests."], "caution": "Some of these results are doubtful; see the notes after them.", "structure": {"cell": {"a": 18.201, "b": 7.098, "c": 5.438}, "sites": [["Y", "4c", 0.0202, 0.25, 0.0251], ["Y", "4c", 0.2157, 0.25, 0.0289], ["Y", "8d", 0.0975, 0.0067, 0.531], ["Ge", "4c", 0.3205, 0.25, 0.491], ["O", "4c", 0.1215, 0.25, 0.2767], ["O", "4c", 0.1214, 0.25, 0.7764], ["O", "4c", 0.3356, 0.25, 0.8132], ["O", "4c", 0.4016, 0.25, 0.3114], ["O", "8d", 0.0095, 0.5258, 0.2575], ["O", "8d", 0.2261, 0.5557, 0.8645]], "relaxed_in": "r²SCAN", "starting_structure": "a guess, made by putting other elements into another crystal's structure, and relaxing or resizing it with learned potentials"}, "values": {"stable_charges": null, "transition_levels": null}, "ground_state": {"method": "r²SCAN", "program": "our DFT code", "energy_above_hull_meV_per_atom": 0, "magnetic_order": "none"}, "notes_on_the_results": {"notes": ["The band edges are HSE06's, by our DFT code, 5.0 eV apart. Aligned by the mean electrostatic potential, HSE06's valence-band top lies 0.72 eV below r²SCAN's, and its conduction-band bottom 0.29 eV above r²SCAN's, whose gap is 3.99 eV with the supercell's settings. Unless it is said below, a deep level stays put while those edges move, so its depth changes by that edge's shift.", "The defect's levels aren't settled, since at a charge of −1 a run didn't finish or didn't settle.", "The study goes on without counting those runs of the defect, so none of the numbers below is settled. As the Fermi level rises through the gap, the defect's charge goes from +2 to 0, then −1. (+2/0) isn't settled: it comes out 0.18 eV above the valence-band top and 4.82 eV below the conduction-band bottom, but would move towards the trapped hole's level by as much as that one is too deep, divided by its change of charge. The crossing (+2/−1) doesn't depend on that, and lies 0.51 eV above the valence-band top. (0/−1) lies 1.15 eV above the valence-band top and 3.86 eV below the conduction-band bottom: its hole traps itself on a pair of O that were 2.70 Å apart. That comes from the closed shell's own orbital, counted from the band edge, which avoids the self-interaction that spreads such a carrier. This level moves with that edge, so HSE06's shift is no part of its depth.", "At a charge of −1, it has 4 O at 2.11 to 2.16 Å, where Ge had 4 O at 1.77 Å. At a charge of +2, with one unpaired electron and 80% of the atoms' spin on two O, it has 6 O at 2.10 to 2.50 Å, where Ge had 4 O at 1.77 Å, and lies 1.4 Å off the site, and one O atom has moved 1.3 Å off its site, and two O have formed a bond of 1.39 Å. At a charge of 0 the defect has the trapped hole. It is shared by two O, which close from 2.70 to 2.33 Å and hold 42% and 37% of its orbital.", "Formation energy, not settled: 1.14 eV with the Fermi level in mid-gap (2.12 eV at the valence-band top and −1.37 eV at the conduction-band bottom), under the conditions of growth that favour the defect most, with chemical potentials, counted from the elements at 0 K, of −8.03 eV for Y and −3.88 eV for Ge, in equilibrium with O₂ gas at 1000 K and 1 bar and solid Y₂O₃ from the Materials Project. Under the conditions that favour it least, it costs 1.03 eV more. Where the energy is below zero, the defect would form until it had moved the Fermi level.", "At a charge of 0 the defect can capture an electron from the conduction-band bottom, which frees 3.86 eV. Its luminescence isn't settled, since its levels aren't, so these numbers are only for information. The atoms then move, by 3.6 amu^½ Å in mass-weighted distance, and give 1.56 eV to phonons, so the emission peaks at 2.29 eV. Of that relaxation, 0.22 eV is the correction for the cell's size, mostly for the ions' polarisation beyond it. The motion and its forces are only those within the cell. By the forces that set off that motion, the phonons' mean energy is 52 meV, and so the Huang–Rhys factor is 30. That makes the band 0.67 eV wide at half its height in the cold, and 0.77 eV at 300 K. The two states' parabolas cross 0.84 eV up, which is the classical barrier to capture without light. Any error in HSE06's gap passes into these energies.", "At a charge of −1 at least one starting structure didn't settle, or rearranged the whole cell, and is left out."], "on_the_method": {"known_error": "This sort of defect wasn't checked systematically, but donors' levels deeper than 0.1 eV were 0.4 eV from measured ones on average, and anion vacancies' 0.6 eV; formation energies were 0.5 eV off for Schottky and Frenkel pairs, nearly all in halides, and a like calculation of neutral oxygen vacancies was 0.8 eV off."}}, "run_times": {"this_property": ["Our DFT code, r²SCAN single point (52 atoms, 16 k-points): 28 s on 4 vCPUs (Intel Xeon).", "Our DFT code, HSE06 single point with band energies (52 atoms, 12 k-points, bands at 1 k-point): 2.0 min on 32 vCPUs (AMD EPYC).", "Our DFT code, r²SCAN single point with band energies (52 atoms, 24 k-points, bands at 4 k-points): 14 s on 16 vCPUs (AMD EPYC).", "Our DFT code, r²SCAN DFPT Γ-point phonons, permittivity and Born charges with their ground state (52 atoms, 16 k-points, further k-points of its own for the field's response): 5.3 min on 16 vCPUs (Intel Xeon).", "pydefect, finite-size charge corrections, 23 runs: 2 to 8 s each on 4 vCPUs, summing to 82 s.", "Its runs, timed or not, include those on the perfect crystal, and any on an element, but not those behind its hull of competing phases."]}}